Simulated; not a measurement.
{"formula": "Zr2Pd2AlBi", "space_group": "I-42d", "property": "effective masses", "method": {"name": "r²SCAN without spin–orbit coupling or phonons, as the bare bands' conductivity masses, averaged over each edge's carriers at 300 K", "program": "The DFT code and BoltzTraP2 26.3.1", "known_error": "In our tests against HSE06 with spin–orbit coupling, r²SCAN's mean masses were 8% off for the electrons of 12 semiconductors and 13% off for the holes of nine, which were mostly too light."}, "notes": ["A carrier's mass is the harmonic mean over directions.", "The distance to the next band is the least at one k-point, among the states within 0.1 eV of the edge.", "Spin–orbit coupling on its heavy atoms can change the masses markedly.", "Spin–orbit coupling splits a degenerate valence top, and can make the holes' density-of-states mass lighter.", "The remaining notes are on the crystal's structure and ground state.", "In an intermetallic compound, boride, carbide or silicide of a transition metal, the gap in r²SCAN can be too wide as well as too narrow."], "structure": {"cell": {"a": 6.343, "c": 12.669}, "sites": [["Zr", "8c", 0, 0, 0.2448], ["Pd", "8d", 0.2329, 0.25, 0.125], ["Al", "4a", 0, 0, 0], ["Bi", "4b", 0, 0, 0.5]], "relaxed_in": "r²SCAN", "starting_structure": "a calculated one from the Open Quantum Materials Database"}, "values": {"electron_mass_mₑ": 0.63, "electron_masses_by_direction_mₑ": {"in the ab plane": 0.52, "along c": 1.1}, "electron_density_of_states_mass_mₑ": 0.8, "effective_density_of_conduction_states_at_300_K_per_cm3": 1.8e+19, "conduction_bottom_at": "Γ", "distance_to_the_next_conduction_band_eV": 0.0, "hole_mass_mₑ": 1.4, "hole_masses_by_direction_mₑ": {"in the ab plane": 1.3, "along c": 1.7}, "hole_density_of_states_mass_mₑ": 5.0, "effective_density_of_valence_states_at_300_K_per_cm3": 2.8e+20, "valence_top_at": "Γ", "distance_to_the_next_valence_band_eV": 0.0}, "ground_state": {"method": "r²SCAN", "program": "dft", "energy_above_hull_meV_per_atom": 13, "magnetic_order": "none"}, "notes_on_the_results": {"notes": ["Three bands meet at the valence top."]}, "run_times": {"this_property": ["r²SCAN single point with band energies, 2 runs (12 atoms, 5×5×5 k-mesh): 12 s (bands at 1 k-point) and 21 s (bands at 27 k-points) on 4 vCPUs (AMD EPYC).", "r²SCAN single point with band energies, 5 runs (12 atoms, 5×5×5 k-mesh): from 17 s (bands at 143 k-points) to 53 s (bands at 320 k-points) on 16 vCPUs (AMD EPYC), summing to 2.5 min.", "BoltzTraP2, band interpolation and Boltzmann transport (12 atoms, 9 bands, 649 irreducible k-points): 14 s on 4 vCPUs (AMD EPYC).", "Together these used 44 vCPU-minutes."]}}